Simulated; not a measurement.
{"formula": "Mg5ZnIn8", "space_group": "I-4", "property": "orbital make-up of the electronic states", "method": {"name": "r²SCAN, with Löwdin's projections of the states", "program": "our DFT code", "known_error": "In our tests on 61 crystals, our DFT code and VASP agreed within 0.05 eV on a centre and 1 point on a share nine times in ten, but another choice of orbitals often changes a share by 10 to 60% of itself, and typically moves a centre by 0.1 eV, or by 0.3 for an early metal's d and 0.7 for a metal's p."}, "notes": ["Our DFT code projects the states on free atoms' orbitals, made orthogonal by Löwdin's method, and our own script averages over energy, so counts and shares are approximate.", "A shell's centre is the mean energy of the middle 80% of its filled states, over all its element's atoms, and its marks are the means around their 10% and 90% points. Its count includes its share of the bonds, so a formally empty shell has one too.", "In our tests against measurement (in arXiv:1505.05245 and arXiv:2007.11150), r²SCAN put the d states of Zn and Cd 1.6 to 3.2 eV too high.", "Energies are from the Fermi level, and states are counted down to −17 eV. A shell may have gaps between its marks, so its centre is a mean and needn't be a level. Weight in a distant band can pull a mark far out, and the centre too.", "Densities of states are of both spins, and are converged to about 5%, except beside narrow peaks and in dips. Those at the Fermi level are averaged over about 0.1 eV, so beside a steep edge they take in its tail.", "The rest of the states lies in shells that aren't named, such as most elements' outer s, or in no orbital, as between the atoms. Most metals' empty p shells aren't projected on, so their neighbours' counts and shares take in part of that weight.", "These states are calculated without spin–orbit coupling, which would split In 5p."], "structure": {"cell": {"a": 8.923, "c": 8.429}, "sites": [["Mg", "2a", 0, 0, 0], ["Mg", "8g", 0.0963, 0.1725, 0.6135], ["Zn", "2c", 0, 0.5, 0.25], ["In", "8g", 0.0562, 0.3408, 0.9301], ["In", "8g", 0.1253, 0.2104, 0.2585]], "relaxed_in": "r²SCAN", "starting_structure": "a calculated one from the Alexandria database"}, "values": {"filled_shells": {"Zn 3d": {"electrons_per_atom": 10.0, "centre_eV": -7.68, "lower_mark_eV": -7.8, "upper_mark_eV": -7.5}, "In 5s": {"electrons_per_atom": 1.4, "centre_eV": -5.24, "lower_mark_eV": -8.2, "upper_mark_eV": -1.4}, "In 5p": {"electrons_per_atom": 2.5, "centre_eV": -2.93, "lower_mark_eV": -6.9, "upper_mark_eV": -0.5}}, "states_at_the_fermi_level_per_eV_per_atom": 0.41, "mean_states_per_eV_per_atom_in_ranges_from_the_fermi_level": {"−1.5 to 0 eV": 0.39, "−0.3 to 0 eV": 0.43, "0 to 0.3 eV": 0.38, "0 to 1.5 eV": 0.39}, "shares_at_the_fermi_level_percent": {"In 5p": 62, "In 5s": 18, "the rest": 19}, "states_at_the_fermi_level_per_eV_per_atom_of_its_element": {"Zn 3d": 0.009, "In 5s": 0.13, "In 5p": 0.45}}, "ground_state": {"method": "r²SCAN", "program": "our DFT code", "energy_above_hull_meV_per_atom": 91, "magnetic_order": "none"}, "notes_on_the_results": {"notes": ["Within 1.5 eV of the Fermi level the density of states, per eV and atom and averaged over about 0.1 eV, is highest (0.44) at +1.25 eV. Within 1.5 eV of the Fermi level it is lowest (0.34) at −1.00 eV."]}, "run_times": {"this_property": ["Our DFT code, r²SCAN single point with density of states (14 atoms, 6×6×6 k-mesh, 11×11×11 k-mesh for the density of states): 1.7 min on 16 vCPUs (Intel Xeon)."]}}